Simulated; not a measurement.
{"formula": "CrSi2", "space_group": "P6_222", "property": "point defect", "of": {"defect": "Si vacancy"}, "method": {"name": "HSE06 supercell at one k-point, with the atoms held where r²SCAN left them after a search in PBEsol, and corrected for its size", "program": "VASP 6.6.1, with our DFT code for the band gap and the permittivities, and pydefect 0.10.1 for the correction", "known_error": "This sort of defect wasn't checked systematically, but donors' levels deeper than 0.1 eV were 0.3 eV from measured ones on average, and anion vacancies' 0.5 eV."}, "notes": ["Charges from +2 to −4 were calculated, in a supercell of 72 atoms whose images lie 9.9 Å apart. There, at one mean-value k-point, away from Γ, VASP relaxed ten defect structures with PBEsol, and then, with r²SCAN, the best at each charge that the defect held. A relaxation stops, often at its first step in the second functional, once it is predicted to gain under 4 meV more in the first or 8 meV in the second, and that gain is counted. One that runs out of steps may have up to 50 meV left. The size correction (after Kumagai and Oba) uses a static permittivity of 49 to 56 by axis.", "VASP then ran HSE06 on one of the defect's structures and on the perfect cell, with the atoms held. Those are the states that were stable in r²SCAN or might become so, and the hybrid hasn't tested any other charge. The valence-band top is the perfect cell's highest level, moved by r²SCAN's step from its k-point to the true top, and the gap of 1.4 eV is HSE06's by our DFT code.", "The remaining notes are on the crystal's structure and ground state.", "A real form can lie above another if it is made at high pressure or temperature. DFT can also misrank two forms, as r²SCAN puts rutile above anatase, and hcp Co above bcc.", "r²SCAN puts the magnetic metals Cr, Fe and Co too low in energy beside many of their compounds, so one that has been made can seem unstable, most of all where that element is among its competing phases.", "In an intermetallic compound, boride, carbide or silicide of a transition metal, the gap in r²SCAN can be too wide as well as too narrow."], "caution": "Some of these results are doubtful; see the notes after them.", "structure": {"cell": {"a": 4.365, "c": 6.314}, "sites": [["Cr", "3c", 0.5, 0, 0], ["Si", "6i", 0.1662, 0.3324, 0]], "relaxed_in": "r²SCAN", "starting_structure": "a measured one from the Crystallography Open Database"}, "values": {"host_band_gap_eV": 1.38, "stable_charges": null, "transition_levels": [{"charges": "0/-1", "above_valence_band_eV": null, "below_conduction_band_eV": null}, {"charges": "-1/-2", "above_valence_band_eV": null, "below_conduction_band_eV": null}, {"charges": "-2/-3", "above_valence_band_eV": null, "below_conduction_band_eV": null}, {"charges": "-3/-4", "above_valence_band_eV": null, "below_conduction_band_eV": null}]}, "ground_state": {"method": "r²SCAN", "program": "our DFT code", "energy_above_hull_meV_per_atom": 21, "magnetic_order": "none"}, "notes_on_the_results": {"notes": ["As the Fermi level rises through the gap, the defect's charge seems to go from 0 to −1, then −2, then −3, then −4. (0/−1) isn't settled: at a charge of 0, a further hole may well be held like the one before it, but this method can't show by how much. (−1/−2) isn't settled: at a charge of −1, a further hole may well be held like the one before it, but this method can't show by how much. (−2/−3) isn't settled: at a charge of −2, a further hole may well be held like the one before it, but this method can't show by how much. (−3/−4) isn't settled: at a charge of −3, its hole might trap itself in so polar a crystal, and no distortion that would trap it was calculated. It isn't known whether the defect can turn positive.", "Counting from the valence-band top, the study from r²SCAN's energies, in the same gap, has (0/−1) not settled; (−1/−2) not settled; (−2/−3) not settled; (−3/−4) not settled. Not all of that study's levels are settled.", "At a charge of −4, its 5 nearest Cr (at first 2.45 to 2.52 Å away) move about 0.1 Å outwards, and its 5 nearest Si (at first 2.45 to 2.52 Å away) move about 0.2 Å inwards.", "The remaining notes are on the crystal's structure and ground state.", "The crystal lies 21 meV per atom above another structure of this formula, one from the Materials Project in space group I4/mmm."]}, "run_times": {"this_property": ["Our DFT code, r²SCAN single point (9 atoms, 108 k-points): 5 s on 4 vCPUs (AMD EPYC).", "Our DFT code, HSE06 single point with band energies (9 atoms, 180 k-points, bands at 2 k-points): 39 s on 16 vCPUs (AMD EPYC).", "Our DFT code, r²SCAN single point with band energies (9 atoms, 245 k-points, bands at 4 k-points): 5 s on 4 vCPUs (AMD EPYC).", "Our DFT code, r²SCAN DFPT Γ-point phonons, permittivity and Born charges with their ground state (9 atoms, 486 k-points, 486-point k-mesh for the density and further k-points of its own for the field's response): 30 s on 16 vCPUs (AMD EPYC).", "pydefect, finite-size charge corrections, 10 runs: 2 to 3 s each on 4 vCPUs (AMD EPYC), summing to 23 s.", "Its runs, timed or not, include those on the perfect crystal, and the semilocal search for the defect's structures."]}}